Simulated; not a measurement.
{"series": "The residual resistivity of RuAl (CsCl type) with P on sites of Al", "what_changes": "their number", "about": "These values are gathered from the members' own records, and the series may have further members that aren't given here. A pair of members is compared in the methods that have both. The methods disagree on it if two put it in opposite orders, each by more than any stated margin, and it's otherwise too close to tell if one is within that margin. Signs are counted likewise. A percentage is null where the mean size is within the margin. Agreement between methods doesn't show that they're right.", "quantities": [{"quantity": "the residual resistivity, in µΩ·cm", "methods_and_checks": ["The Kubo–Greenwood formula on plane-wave DFT in VASP, with our own extrapolation from an added scattering rate η to none, in three random supercells of about 200 sites, with their atoms at rest after relaxations by a learned potential and then PBEsol. The cells' scatter leaves a value unsure by several per cent or more, in all the methods alike, so close members' order is unsure. We didn't calculate whether a crystal would hold so much disorder. We compared about 680 of our results with about 3 defects for each 100 sites, in PBEsol, with the dilute limit by another method and program, which they needn't match exactly. In hosts with ample carriers, about 530 defects with no spin gave a median of 0.99 times that limit, with four fifths between 0.78 and 1.22 times, and all between 0.3 and 2.5. Another 70 weak scatterers, whose limit is under 5 µΩ·cm, gave 0.8 to 2.3 times, and 34 that were run with spin 0.2 to 1.9. In semimetals and other hosts with few carriers, 46 gave 0.1 to 3.3 times. That leaves out the cases that we call unresolved and ten whose guests lay in another place, and no larger amount was compared. The functionals share these errors, so their spread is no bound on them. This method narrowly passed its lab check on crystals. r²SCAN (or PBEsol, for three with moments) was off by a factor of 1.32 on average, where our limit for passing is 1.35, against the measured residual resistivities of 21 crystals with 2 to 26% of vacancies or solutes. It gave 0.6 to 1.3 times the measured value, but 3.5 times for one nitride whose perfect crystal is unstable. It put in the right order all ten pairs that differ only in amount, and whose measured values differ by over 20%. None had interstitials or exchanged atoms, and none was of NiAl, TiN, Ru, Mo, Rh or Ir."], "members": [{"member": "2.8 for each 100 of all its sites, which is 6% of its Al sites", "r²SCAN": 5.1, "PBEsol": 4.9, "LDA": 4.9}, {"member": "6.1 for each 100 of all its sites, which is 12% of its Al sites", "r²SCAN": 10.2, "PBEsol": 9.6, "LDA": 9.6}, {"member": "11.8 for each 100 of all its sites, which is 24% of its Al sites", "r²SCAN": 19.0, "PBEsol": 20.2, "LDA": 20.2}], "agreement": {"margin": 2.0, "all methods": {"on_each_member's_sign": {"agree": 3, "disagree": 0}, "on_each_pair's_order": {"agree": 3, "disagree": 0}}, "PBEsol against r²SCAN": {"on_each_member's_sign": {"agree": 3, "disagree": 0}, "on_each_pair's_order": {"agree": 3, "disagree": 0}, "mean_difference": 0.133, "mean_absolute_difference_as_percent_of_the_mean_size": 5.8, "mean_absolute_difference_in_changes_between_members_as_percent_of_their_mean_size": 12.9}, "LDA against r²SCAN": {"on_each_member's_sign": {"agree": 3, "disagree": 0}, "on_each_pair's_order": {"agree": 3, "disagree": 0}, "mean_difference": 0.133, "mean_absolute_difference_as_percent_of_the_mean_size": 5.8, "mean_absolute_difference_in_changes_between_members_as_percent_of_their_mean_size": 12.9}}}]}